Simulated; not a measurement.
{"formula": "CsRh2F7", "space_group": "C2/c", "property": "band gap", "method": {"name": "HSE06, without phonons or spin–orbit coupling, but for the values that name the coupling", "program": "dft", "known_error": "In our tests on 13 compounds of Ru, Rh or Os without moments, to which it gave under 2.3 eV, HSE06's gap was always wider than the measured one, by 0.35 eV on average."}, "notes": ["If this gap lies between the filled and the empty d levels of Rh, excitations within that shell can absorb light far below it."], "structure": {"cell": {"a": 11.643, "b": 10.316, "c": 5.504, "beta": 116.75}, "sites": [["Cs", "4e", 0, 0.1753, 0.25], ["Rh", "8f", 0.1826, 0.3819, 0.8886], ["F", "4e", 0, 0.694, 0.25], ["F", "8f", 0.1217, 0.4658, 0.5227], ["F", "8f", 0.1475, 0.0522, 0.9831], ["F", "8f", 0.2494, 0.2251, 0.7695]], "relaxed_in": "r²SCAN", "starting_structure": "a guess, made by putting other elements into another crystal's structure, and relaxing or resizing it with learned potentials"}, "values": {"band_gap_eV": 3.18, "gap_type": "direct", "valence_top_at": "Γ", "conduction_bottom_at": "Γ", "least_direct_gap_eV": 3.18, "band_gap_with_spin_orbit_eV": 3.17}, "ground_state": {"method": "r²SCAN", "program": "dft", "energy_above_hull_meV_per_atom": 12, "band_gap_eV": 1.32, "magnetic_order": "none"}, "notes_on_the_results": {"notes": ["The gap with spin–orbit coupling is HSE06's, less the 0.01 eV that the coupling takes from the gap in r²SCAN on this structure."]}, "run_times": {"this_property": ["HSE06 single point with band energies (20 atoms, 75 k-points, bands at 5 k-points): 33 s on 16 vCPUs (AMD EPYC).", "r²SCAN+SOC single point with band energies (20 atoms, 32 k-points, with a search for the band edges over many further k-points): 12 s on 16 vCPUs (AMD EPYC).", "Together these used 12 vCPU-minutes.", "Of these, the runs added for a study of the band edges with spin–orbit coupling (methods run: r²SCAN+SOC) used 3.2 vCPU-minutes.", "A calculation may also rest on runs that weren't added for it."]}}